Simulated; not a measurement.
{"formula": "Cs5UO6", "space_group": "C2/m", "property": "relaxed structure and formation energy", "method": {"name": "r²SCAN", "program": "dft", "known_error": "On compounds of Pa to Cm in our tests, with or without rVV10, it missed over 50 measured formation enthalpies by 0.07 to 0.08 eV per atom and 147 volumes by 2.2% on average. Its competing phases and elements may have used any of our builds. Put on one zero, their energies agreed within 0.13 meV per atom in nine of ten, but about one magnetic run in fifty ended in another state."}, "notes": ["A learned potential took the relaxation's first steps, and DFT finished it. No distortion of lower symmetry was looked for, except any that an order of spins or orbitals brings, so the crystal may be unstable against one.", "The values with spin–orbit coupling rest on a further run, with no atom moved and the spins started along c. All the others leave it out. With Pa to Cm we haven't tested the coupling's effect on the formation energy against measurement, and it can differ much between functionals and between programs.", "The hull is built from a list of measured and predicted phases of these elements, in the same method. Most of those were relaxed by a learned potential and then loosely by DFT, which in a few left the potential's cell as it was.", "In our tests the cohesive energies of Th to Cm missed by up to 1 eV per atom.", "The states at the Fermi level are averaged over about 0.1 eV.", "A label such as Cs1 counts that element's sites, in the structure's order.", "The formation energy is relative to bcc Cs, α-U and O₂ molecules.", "Our list of phases has no other structure of this formula, so none was compared.", "Uranium has no stable isotope, so this crystal is radioactive.", "Without a U, r²SCAN can turn an insulating oxide or halide with moments into a metal.", "r²SCAN can give a metal moments that are too large, or that the real one lacks, and can choose the wrong order."], "caution": "Some of these results are doubtful; see the notes after them.", "values": {"formation_energy_eV_per_atom": -2.15, "energy_above_hull_meV_per_atom": 52, "cohesive_energy_eV_per_atom": 4.31, "band_gap_eV": 0.0, "states_at_fermi_level_per_eV_per_atom": 0.19, "unenhanced_sommerfeld_coefficient_mJ_per_K2_per_mol_of_atoms": 0.46, "density_g_per_cm3": 5.76, "volume_Å3_per_atom": 24.0, "magnetic_order": "ferromagnetic", "kind_of_order_is_decided_in_this_method": false, "net_moment_μB_per_formula_unit": 1.0, "formation_energy_with_spin_orbit_eV_per_atom": -2.193, "band_gap_with_spin_orbit_eV": 0.0, "states_at_fermi_level_with_spin_orbit_per_eV_per_atom": 0.32, "dimensions_of_bonding": 3, "is_polar": false, "nearest_neighbours_Å": {"U–O": 2.06, "Cs–O": 2.92}, "neighbours": {"Cs1": "6 O (4 at 2.95 and 2 at 3.68 Å)", "Cs2": "6 O (2 at 2.92, 2 at 2.94 and 2 at 3.71 Å)", "Cs3": "6 O (2 at 3.05, 2 at 3.06 and 2 at 3.07 Å)", "U": "6 O (4 at 2.06 and 2 at 2.08 Å) [UO₆ octahedron]", "O1": "1 U at 2.08 Å and 5 Cs (2 at 2.92, 2 at 3.07 and 1 at 3.68 Å)", "O2": "1 U at 2.06 Å and 5 Cs (4 at 2.94 to 3.06 and 1 at 3.71 Å)"}, "lowest_mixture_of_other_formulas": [{"formula": "Cs4UO5", "space_group": "I4/m", "share_of_atoms": 0.833, "formation_energy_eV_per_atom": -2.414, "structure_is_from": "our own calculations"}, {"formula": "Cs2O2", "space_group": "Immm", "share_of_atoms": 0.167, "formation_energy_eV_per_atom": -1.144, "structure_is_from": "the Materials Project"}], "energy_above_that_mixture_meV_per_atom": 52}, "structure": {"cell": {"a": 7.117, "b": 12.263, "c": 6.999, "beta": 109.46}, "sites": [["Cs", "2a", 0, 0, 0], ["Cs", "4g", 0, 0.3337, 0], ["Cs", "4h", 0, 0.1663, 0.5], ["U", "2d", 0, 0.5, 0.5], ["O", "4i", 0.3311, 0, 0.6926], ["O", "8j", 0.1793, 0.384, 0.6869]], "relaxed_in": "r²SCAN", "before_relaxation": {"source": "a calculated one from the Alexandria database", "space_group": "C2/m", "cell": {"a": 7.208, "b": 12.527, "c": 7.032, "beta": 109.74}, "sites": [["Cs", "2a", 0, 0, 0], ["Cs", "4g", 0, 0.3381, 0], ["Cs", "4h", 0, 0.1672, 0.5], ["U", "2d", 0, 0.5, 0.5], ["O", "4i", 0.3277, 0, 0.6881], ["O", "8j", 0.1789, 0.3837, 0.6851]]}}, "notes_on_the_results": {"notes": ["The relaxed crystal is itself among the listed phases, one from Alexandria.", "The magnetic order is undecided, since a rougher run with opposed spins, which are slight within the atomic spheres, ended near or below parallel spins and wasn't followed up.", "Any gap is under 0.05 eV. Its Fermi level lies about 0.3 eV below a gap of about 2.2 eV, with 1 hole between them for every 12 atoms.", "With spin–orbit coupling any gap is at most 0.04 eV."]}, "run_times": {"relaxation_and_ground_state": ["The learned potential PET-OMat, first guess at the structure, which DFT may not use (12 atoms): 5 s on 4 vCPUs (AMD EPYC).", "r²SCAN single point, 2 runs (12 atoms): 10 s (80 k-points, light settings) and 14 s (36 k-points, spin-polarised) on 4 vCPUs (Intel Xeon).", "r²SCAN single point, 12 runs: from 8 s (12 atoms, 80 k-points, spin-polarised, light settings) to 29 s (12 atoms, 288 k-points, spin-polarised) on 16 vCPUs (Intel Xeon), summing to 2.7 min.", "r²SCAN relaxation, 2 runs (12 atoms, 135 k-points): 33 s (5 steps) and 1.9 min (spin-polarised, 6 steps) on 16 vCPUs (Intel Xeon).", "r²SCAN single point with band energies, 4 runs (12 atoms, 288 k-points, spin-polarised): from 24 s (bands at 30 k-points) to 66 s (bands at 232 k-points) on 16 vCPUs (Intel Xeon), summing to 2.9 min.", "r²SCAN single point with density of states (12 atoms, 80 k-points, 640-point k-mesh for the density of states, spin-polarised): 37 s on 16 vCPUs (Intel Xeon).", "r²SCAN+SOC single point with density of states (12 atoms, 80 k-points, 640-point k-mesh for the density of states): 4.2 min on 16 vCPUs (Intel Xeon).", "r²SCAN+SOC single point with band energies (12 atoms, 80 k-points, bands at 18 k-points): 30 s on 16 vCPUs (Intel Xeon).", "Together these used 3.6 vCPU-hours."]}}